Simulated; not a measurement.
{"what": "The passage of one Zr atom through monolayer 1T-PtSe₂ with one Pt vacancy.", "series": ["Metals through monolayer 1T-PtSe₂ with one Pt vacancy (the metal changes)", "Zr through openings in monolayer 1T-PtSe₂ (the opening changes)", "Zr through sheets with one metal vacancy (the sheet changes)"], "method": "Plane-wave PAW DFT in our DFT code, with a smooth cutoff about 570 eV, Gaussian smearing of 0.01 eV, a dipole correction and a search for lower electronic states at each minimum and top. Structures, and every value that names no other method, are from r²SCAN+rVV10 on Γ alone, at its own lattice constant. The values of HSE06+rVV10, rev-vdW-DF2, RPBE are single points at those structures, and not their own minima or saddles. HSE06's rVV10 has our DFT code's own fitted damping. RPBE has no dispersion. Each value under energies includes the change that r²SCAN+rVV10 gave on a Γ-centred 3×3 k-mesh. The periodic cell is neutral, with one guest, and the sheet free-standing, with no substrate, metal film or field. Energies are static, with no zero-point or thermal terms, and with collinear spin and no spin–orbit coupling.", "search": "The learned potential PET-MAD-S 1.6 proposed the structures: it dropped the atom on up to ten spots of each face (or of one, where they're alike) and put it at 16 random places in the sheet, all within 2.7 Å of the defect's middle, and relaxed 6 ways through, of which 1 had its minima relaxed in DFT. The minima and tops given here were then relaxed in r²SCAN+rVV10, with every atom free and the cell fixed, the tops by a climbing elastic band. The atom was also dropped into the widest channel, and straight over the potential's best landing, in r²SCAN+rVV10 itself. The path is the lowest over all those hops, which may be joined through copies by symmetry. Hops that looked far lower than the highest weren't climbed. No path was tried on which the atom stays behind in place of one of the sheet's, so a lower route may exist. In the empty opening one Se has moved into the Pt site. If no minimum had that Se back and the guest on that site, one was started so.", "lab_check": "The barriers are unchecked, as we found no measured one for a metal's passage through a known opening. Against related measurements, mostly on supported sheets or bulk crystals, r²SCAN+rVV10 missed two of our marks. Taking a top under the free atom's energy plus 0.3 eV as passable, it gave 4 of 5 reported outcomes (3 of them inferred with DFT's help), but not the only one that was blocked, Au at bilayer silica. For K on graphene it gave a binding 46% (0.46 eV) stronger, and a height just over 7% lower, than those on graphite, against marks of 25% and 7%. It met our marks on 6 bond lengths in graphene's holes (1.2% off on average; 4 are EXAFS fits of N-doped carbon powders) and on adatoms' sites and magnetism (5 of 6 right, but not Co's site).", "known_errors": "The search can miss a lower path or minimum. A second one, with other random starts and twice the effort, moved 5 of 58 random cases' barriers by over 0.1 eV: one down by 0.4 eV (53%), and four up by 8 to 14%. Another learned potential led DFT to a barrier over 0.1 eV lower in 2 of 27 (by 4 to 5%), and to such a deeper minimum in 1 of 28 (by 7% of its binding). Cells about twice as large moved 10 barriers by 0.05 eV on average (1.5% of their mean, but 45% of the smallest), and their binding energies by up to 7%, though the cases that depend most on the k-mesh weren't among them. In 4 cases VASP, on the same structures, differed by up to 0.02 eV in the barrier (at most 8%) and up to 0.13 eV in the binding energy (29% of that one).", "definitions": "A minimum counts if the guest has pulled none of the sheet's atoms from its place and lies within 3.5 Å of the defect's axis, or else only where no other was found. A landing is the lowest such one that an atom dropped from that side relaxed into, which can lie within the sheet, or at which the proposed paths stopped at over 1.8 Å from the middle on that side, if the way from there has the same top. A barrier is the path's top over that landing, so it leaves out the energy to get away again afterwards. The binding energy is the free atom's and the empty sheet's, less that of the deepest minimum that counts, which needn't lie on the path. A height is over the sheet's middle plane, as that lies about the atom. The solid metal is hcp Zr. Here the atoms also count as in their places if all are within 1 Å of their sites in the perfect lattice, though moves and changed bonds count from the rebuilt empty opening.", "doubts": ["Some of these results are doubtful; see the notes after them."], "empty_sheet": {"cell": "Se32Pt15", "unstrained_lattice_constant_A": 3.684, "faces_are_alike": false, "widest_straight_channel_radius_to_the_nuclei_A": 1.81, "cell_moment_muB": {"r²SCAN+rVV10": 0.0, "HSE06+rVV10": 0.0, "rev-vdW-DF2": 0.0, "RPBE": 0.0}, "highest_filled_and_lowest_empty_level_from_the_upper_vacuum_eV": {"r²SCAN+rVV10": [-5.44, -4.6], "HSE06+rVV10": [-5.63, -4.49]}, "about": "This is the lowest form that was found from starts near the plain cut. One whose atoms have hopped to other sites could be lower.", "largest_move_as_the_opening_relaxed_A": 2.25, "rebuilt": "Its lowest form that was found, which is used here, has moved one Se from a height of -1.3 to -0.2 Å."}, "free_atom_moment_muB": {"r²SCAN+rVV10": 4.0, "HSE06+rVV10": 4.0, "rev-vdW-DF2": 2.0, "RPBE": 2.0}, "outcome": "From above the atom relaxes as far as it does from below, so no barrier was found on the way in. What holds it back is the depth of its minimum. Another drop stopped further out, at a height of 0.6 Å and 3.2 eV higher in r²SCAN+rVV10, and the hop in from there wasn't climbed. From below, another drop stopped further out, at a height of -1.1 Å and 5.1 eV higher in r²SCAN+rVV10, and the hop in from there wasn't climbed.", "energies": {"barrier_from_above_eV": {"r²SCAN+rVV10": 0.0}, "barrier_from_below_eV": {"r²SCAN+rVV10": 0.0}, "binding_energy_eV": {"r²SCAN+rVV10": 12.31, "HSE06+rVV10": 12.82, "rev-vdW-DF2": 11.82, "RPBE": 11.0}, "deepest_minimum_over_the_solid_metal_eV": {"r²SCAN+rVV10": -6.35}}, "agreement": {"binding_energy": "The 4 functionals span 1.82 eV (15% of r²SCAN+rVV10's value), and agree on the sign."}, "landing_from_above": {"height_A": -0.0, "nearest_neighbours_A": {"Se": [2.61, 2.61, 2.7, 2.71, 2.82, 2.82]}, "guest_hirshfeld_moment_muB": 0.0, "guest_bader_charge_e": 2.03, "sheet_bonds_opened": ["Se–Se from 2.60 to 3.57 Å", "Se–Se from 2.61 to 5.35 Å", "Se–Se from 2.68 to 3.98 Å", "Se–Se from 2.68 to 3.82 Å", "Se–Se from 2.60 to 3.87 Å"], "sheet_bonds_made": ["Pt–Se from 3.55 to 2.52 Å", "Pt–Se from 3.55 to 2.55 Å"], "largest_move_of_a_sheet_atom_A": 2.43, "cell_moment_muB": {"r²SCAN+rVV10": 0.0, "HSE06+rVV10": 0.0, "rev-vdW-DF2": 0.0, "RPBE": 0.0}, "highest_filled_and_lowest_empty_level_from_the_upper_vacuum_eV": {"r²SCAN+rVV10": [-5.75, -4.46], "HSE06+rVV10": [-6.0, -4.29]}}, "landing_from_below": {"height_A": 0.0, "nearest_neighbours_A": {"Se": [2.61, 2.61, 2.7, 2.71, 2.82, 2.82]}, "guest_hirshfeld_moment_muB": 0.0, "guest_bader_charge_e": 2.03, "sheet_bonds_opened": ["Se–Se from 2.60 to 3.49 Å", "Se–Se from 2.61 to 5.40 Å", "Se–Se from 2.68 to 3.91 Å", "Se–Se from 2.68 to 3.81 Å", "Se–Se from 2.60 to 3.56 Å"], "sheet_bonds_made": ["Pt–Se from 3.55 to 2.51 Å", "Pt–Se from 3.55 to 2.51 Å"], "largest_move_of_a_sheet_atom_A": 2.3, "cell_moment_muB": {"r²SCAN+rVV10": 0.0, "HSE06+rVV10": 0.0, "rev-vdW-DF2": 0.0, "RPBE": 0.0}, "highest_filled_and_lowest_empty_level_from_the_upper_vacuum_eV": {"r²SCAN+rVV10": [-5.75, -4.46], "HSE06+rVV10": [-6.0, -4.29]}}, "structures": {"about": "Cartesian positions in Å, from r²SCAN+rVV10, of the guest and of 24 of the sheet's atoms about its way.", "cell": [[14.737, 0.0, 0.0], [-7.368, 12.763, 0.0], [0.0, 0.0, 17.0]], "empty": ["Se 1.89 -1.15 1.36", "Se 0.00 -0.21 -0.15", "Pt -1.84 3.14 -0.05", "Se 0.00 2.02 1.21", "Se -1.96 1.08 -1.46", "Se -1.82 5.26 1.28", "Se -3.68 4.21 -1.35", "Pt 1.82 -3.24 0.06", "Pt 3.67 -0.04 -0.03", "Se 3.62 -2.17 -1.35", "Pt 1.84 3.14 -0.05", "Se 3.67 2.09 1.30", "Se 1.96 1.08 -1.46", "Se 0.00 4.22 -1.39", "Se -5.50 -1.11 1.29", "Se -3.75 -4.32 1.33", "Pt -3.67 -0.04 -0.03", "Se -1.89 -1.15 1.36", "Se -3.62 -2.17 -1.35", "Se -3.67 2.09 1.30", "Se -5.51 1.01 -1.34", "Pt -1.82 -3.24 0.06", "Se 0.00 -4.28 1.34", "Se -1.82 -5.30 -1.30"], "landing_from_above": ["Zr -0.35 -0.01 0.00", "Se 1.86 -1.10 1.36", "Se 0.02 -2.24 -1.47", "Pt -1.83 3.17 -0.02", "Se 0.02 2.24 1.46", "Se -2.04 1.16 -1.61", "Se -1.83 5.27 1.31", "Se -3.66 4.25 -1.33", "Pt 1.85 -3.20 -0.02", "Pt 3.67 0.00 0.00", "Se 3.69 -2.12 -1.32", "Pt 1.85 3.20 0.02", "Se 3.69 2.12 1.32", "Se 1.86 1.09 -1.36", "Se 0.02 4.25 -1.32", "Se -5.51 -1.04 1.32", "Se -3.66 -4.25 1.33", "Pt -3.67 0.00 0.00", "Se -2.04 -1.16 1.62", "Se -3.68 -2.13 -1.32", "Se -3.68 2.13 1.32", "Se -5.51 1.05 -1.33", "Pt -1.83 -3.16 0.02", "Se 0.02 -4.25 1.32", "Se -1.83 -5.27 -1.31"], "landing_from_below": ["Zr -0.17 0.31 0.00", "Se 1.88 -1.07 1.36", "Se -0.02 -2.16 -1.36", "Pt -1.83 3.17 0.00", "Se -0.02 2.35 1.62", "Se -2.02 1.19 -1.61", "Se -1.85 5.29 1.32", "Se -3.66 4.24 -1.32", "Pt 1.83 -3.17 0.00", "Pt 3.69 0.00 -0.02", "Se 3.68 -2.13 -1.32", "Pt 1.83 3.16 0.02", "Se 3.69 2.11 1.32", "Se 1.95 1.11 -1.47", "Se 0.00 4.25 -1.32", "Se -5.48 -1.05 1.31", "Se -3.69 -4.28 1.33", "Pt -3.66 0.00 -0.02", "Se -1.93 -1.13 1.46", "Se -3.67 -2.14 -1.32", "Se -3.68 2.12 1.32", "Se -5.51 1.05 -1.33", "Pt -1.84 -3.20 0.02", "Se 0.00 -4.25 1.32", "Se -1.84 -5.31 -1.32"]}, "notes_on_the_results": {"doubts": ["The finer k-mesh moved r²SCAN+rVV10's binding energy from 11.91 to 12.31 eV, so it probably depends on the cell's size too."]}, "run_times": ["relaxation with r²SCAN+rVV10 in our DFT code (3 atoms): 9 s on 8 vCPUs (AMD EPYC).", "starting structures, relaxed by the learned potential PET-MAD-S 1.6 (47 atoms): 36 s on 4 vCPUs (AMD EPYC).", "r²SCAN+rVV10 relaxations in our DFT code, with searches for lower electronic states, 36 runs (47 to 48 atoms): 65 to 1,381 s each on 16 vCPUs (AMD EPYC, Intel Xeon).", "a search for resting places and paths, by the learned potential PET-MAD-S 1.6 (48 atoms): 890 s on 8 vCPUs (AMD EPYC).", "single points in our DFT code, with searches for lower electronic states, by r²SCAN+rVV10, rev-vdW-DF2, RPBE, 4 runs (1 to 48 atoms): 162 to 674 s each on 16 vCPUs (AMD EPYC).", "HSE06+rVV10 single point in our DFT code, started from r²SCAN+rVV10's, with searches for lower electronic states, 2 runs (48 atoms): 32 to 35 s each on one H100.", "HSE06+rVV10 single point in our DFT code, started from r²SCAN+rVV10's, with searches for lower electronic states, 2 runs (1 to 47 atoms): 23 to 75 s each on one H200.", "r²SCAN+rVV10 single points of the free atom in our DFT code, from 2 starts of its spin, with searches for lower electronic states (1 atoms): 319 s on 8 vCPUs (Intel Xeon).", "rev-vdW-DF2 single points of the free atom in our DFT code, from 2 starts of its spin, with searches for lower electronic states (1 atoms): 199 s on 8 vCPUs (AMD EPYC).", "RPBE single points of the free atom in our DFT code, from 2 starts of its spin, with searches for lower electronic states (1 atoms): 49 s on 8 vCPUs (AMD EPYC).", "HSE06+rVV10 single points of the free atom in our DFT code, from 2 starts of its spin, with searches for lower electronic states (1 atoms): 359 s on 8 vCPUs (AMD EPYC).", "r²SCAN+rVV10 relaxation of the solid metal in our DFT code (2 atoms): 12 s on 8 vCPUs (AMD EPYC)."]}